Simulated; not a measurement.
{"formula": "Mg2Ag", "space_group": "Fd-3m", "property": "relaxed structure and formation energy", "method": {"name": "r²SCAN", "program": "dft", "known_error": "On alloys and other crystals with few anions or none in our tests, it missed measured formation enthalpies by 0.05 eV per atom and volumes by 1.5% on average. Its competing phases and elements may have used any of our builds. Put on one zero, their energies agreed within 0.13 meV per atom in nine of ten, but about one magnetic run in fifty ended in another state."}, "notes": ["A learned potential took the relaxation's first steps, and DFT finished it. No distortion of lower symmetry was looked for, except any that an order of spins or orbitals brings, so the crystal may be unstable against one.", "The hull is built from a list of measured and predicted phases of these elements, in the same method. Most of those were relaxed by a learned potential and then loosely by DFT, which in a few left the potential's cell as it was.", "In our tests the cohesive energies of 22 transition metals missed by 0.4 eV per atom on average, and a compound carries its elements' errors in proportion.", "The states at the Fermi level are averaged over about 0.1 eV.", "A label such as Mg1 counts that element's sites, in the structure's order.", "The formation energy is relative to hcp Mg and fcc Ag."], "values": {"formation_energy_eV_per_atom": -0.16, "energy_above_hull_meV_per_atom": 0, "cohesive_energy_eV_per_atom": 2.26, "band_gap_eV": 0.0, "states_at_fermi_level_per_eV_per_atom": 0.27, "unenhanced_sommerfeld_coefficient_mJ_per_K2_per_mol_of_atoms": 0.65, "density_g_per_cm3": 4.37, "volume_Å3_per_atom": 19.8, "magnetic_order": "none", "dimensions_of_bonding": 3, "is_polar": false, "nearest_neighbours_Å": {"Mg–Ag": 2.73}, "neighbours": {"Mg1": "6 Ag at 2.73 Å and 6 Mg at 3.16 Å [icosahedron]", "Mg2": "4 Ag (2 at 2.83 and 2 at 3.13 Å) and 10 Mg (2 at 3.16, 4 at 3.26 and 4 at 3.35 Å)", "Ag": "9 Mg (3 at 2.73, 3 at 2.83 and 3 at 3.13 Å) and 3 Ag at 3.15 Å [icosahedron]"}, "lowest_mixture_of_other_formulas": [{"formula": "Mg54Ag17", "space_group": "Immm", "share_of_atoms": 0.64, "formation_energy_eV_per_atom": -0.126, "structure_is_from": "the Materials Project"}, {"formula": "MgAg", "space_group": "Pm-3m", "share_of_atoms": 0.36, "formation_energy_eV_per_atom": -0.211, "structure_is_from": "the Materials Project"}], "energy_above_that_mixture_meV_per_atom": -3}, "structure": {"origin_choice": 2, "cell": {"a": 12.388}, "sites": [["Mg", "16c", 0, 0, 0], ["Mg", "48f", 0.4335, 0.125, 0.125], ["Ag", "32e", 0.2149, 0.2149, 0.2149]], "relaxed_in": "r²SCAN", "before_relaxation": {"source": "a calculated one from the Alexandria database", "space_group": "Fd-3m", "origin_choice": 2, "cell": {"a": 12.479}, "sites": [["Mg", "16c", 0, 0, 0], ["Mg", "48f", 0.4344, 0.125, 0.125], ["Ag", "32e", 0.2152, 0.2152, 0.2152]]}}, "notes_on_the_results": {"notes": ["Another structure of this formula, one from the Materials Project in space group I4/mmm, lies 12 meV per atom above the crystal.", "The relaxed crystal is itself among the listed phases, one from Alexandria.", "No lower state came from starting with parallel spins."]}, "run_times": {"relaxation_and_ground_state": ["The learned potential PET-MAD, first guess at the structure, which DFT may not use (24 atoms): 13 s on 4 vCPUs (Intel Xeon).", "r²SCAN single point, 5 runs (24 atoms): from 9 s (4×4×4 k-mesh, light settings) to 23 s (3×3×3 k-mesh, spin-polarised) on 4 vCPUs (AMD EPYC), summing to 78 s.", "r²SCAN relaxation (24 atoms, 5×5×5 k-mesh, 4 steps): 12 s on 16 vCPUs (Intel Xeon).", "r²SCAN single point with band energies (24 atoms, 5×5×5 k-mesh, bands at 32 k-points): 10 s on 16 vCPUs (AMD EPYC).", "Together these used 12 vCPU-minutes."]}}